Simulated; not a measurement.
{"subject": "a clean grain boundary", "material": "Nb (bcc)", "boundary": "Σ21 (4-21)[11-2] symmetric tilt boundary", "method": "Plane-wave PAW DFT in our DFT code, at 0 K, without vibrations or spin–orbit coupling. The cell is a periodic bicrystal of 68 atoms, with two equivalent boundaries about 12 Å apart. r²SCAN relaxed its atoms (to 0.01 eV/Å, from a shaken start in place of the program's test for saddles) and its third vector, with the other two held at r²SCAN's bulk lattice. The boundary's energy is the bicrystal's excess over the perfect crystal, on the same k-points in the plane. The work of separation is the energy to part one boundary into two faces in the same repeat, so it has no plastic work and no larger reconstruction. The faces are as the cut leaves them, and may keep part of the boundary. r²SCAN relaxed the faces on a coarser mesh, and their energy is on the bicrystal's. The values in PBEsol and RPBE are single points on r²SCAN's structures, scaled evenly to each method's own bulk volume. The bicrystal's mesh has 72 k-points, a Gaussian smearing of 0.15 eV is extrapolated to none, and the smooth cutoff's middle is 450 eV in r²SCAN, 450 eV in PBEsol and 450 eV in RPBE. The search for lower electronic states was on for these energies.", "search": "Potentials only proposed the structures. 652 trials, many with annealing, varied the grains' slide and the boundary's number of atoms, in repeats of up to 2 coincidence cells. Most ran on the learned potential NEP89, and the learned potential PET-MAD ranked the best. The first two searches, which were independent, ended on the same energy. r²SCAN relaxed 7 candidates, and this is the lowest that ended soundly, or the simplest within 0.003 J/m² plus 0.7% of it. The cut is the weakest that the potential found among 56 flat and wavy ones, with the two weakest compared in r²SCAN.", "lab_check": "This sort missed its lab check, of clean boundaries in metals. The median of three of our higher-energy boundaries stood for a polycrystal. The energies were measured hot, and ours are at 0 K. Works of separation are unchecked.", "our_tests": "These are of samples from all our crystals. Of 62 boundaries searched again, about three times as long and from other seeds, 4 fell by 3 to 5% in energy and no other by over 1%. In 30, grains 1.7 times as thick changed the energy by 1.3% on average (at most 6.5%), and the excess volume by 0.03 Å (10% of its mean). Relaxing 13 again, with no symmetry and the program's own tolerances and test for saddles, left 12 within 0.5%, while one grain of the other transformed. On six, VASP's r²SCAN was within 3% of our DFT code's in the work of separation, and in the energy within 4%, or 0.003 J/m² for a twin of 0.02.", "geometry": {"relation": "The upper grain is the lower one turned by 180° about the boundary's normal.", "disorientation_deg": 44.4, "lower_grain's_directions": {"x": "[11-2]", "y": "[132]"}, "r²SCAN_lattice_constants_A": [3.303, 3.303, 3.303], "in_series": ["symmetric tilt about [11-2], at 44.4° (the tilt angle, which is 0° on (1-10))"]}, "boundary_energy_J_m2": {"r²SCAN": 1.206, "PBEsol": 1.289, "RPBE": 1.157}, "work_of_separation_J_m2": {"r²SCAN": 3.73, "PBEsol": 3.92, "RPBE": 3.18}, "agreement": "The methods agree on the sign of the boundary's energy, and span 11% of r²SCAN's value. The methods agree on the sign of the work of separation, and span 20% of r²SCAN's value.", "r²SCAN_plain_faces": {"about": "r²SCAN relaxed the perfect crystal's slab, 14 Å thick or more and in its smallest repeat, at the flat cut on this plane that the potential found weakest. Where the grains' planes differ, it's the mean of their two slabs. The work to those faces is the work of that cleaving less the boundary's energy.", "work_of_cleaving_the_perfect_crystal_J_m2": 4.93, "work_of_separation_to_those_faces_J_m2": 3.73}, "r²SCAN_form": {"about": "A bond joins atoms within 3.99 Å. An atom is disturbed if its nearest shells, of twelve or more atoms, lie, as a root mean square, over a tenth of the shortest bond from their places in either grain. A hole's radius is the distance from its middle to the nearest nucleus. Counts are for one boundary.", "excess_volume_A3_per_A2": 0.17, "repeat_in_coincidence_cells": 1, "repeat's_area_A2": 50.0, "the_boundary's_plane_is": "no mirror or glide plane", "disturbed_atoms_per_nm2": 30.0, "net_bonds_missing_per_nm2": 4.0, "bonds_cut_in_separation_per_nm2": 56.0, "shortest_distances_A": {"bicrystal": {"Nb–Nb": 2.48}, "bulk": {"Nb–Nb": 2.86}}, "roomiest_hole's_radius_A": {"bicrystal": 2.21, "bulk": 1.85}}, "r²SCAN_sites": {"about": "The 12 most disturbed of the boundary's unlike sites, and then the bulk's.", "columns": ["element", "height_over_the_boundary_A", "in_each_repeat", "bonds", "shortest_bond_A", "mean_bond_A", "voronoi_volume_A3", "bader_charge_e"], "rows": [["Nb", 0.48, 1, 12, 2.48, 2.98, 17.3, -0.27], ["Nb", 0.54, 1, 13, 2.67, 3.02, 17.9, -0.09], ["Nb", -0.68, 1, 13, 2.51, 3.04, 18.2, -0.09], ["Nb", 0.74, 1, 16, 2.74, 3.27, 21.0, 0.18], ["Nb", 0.56, 1, 15, 2.8, 3.17, 20.0, 0.16], ["Nb", -0.96, 1, 15, 2.78, 3.21, 20.3, 0.1], ["Nb", 1.75, 1, 13, 2.51, 3.05, 17.8, -0.15], ["Nb", -0.81, 1, 14, 2.66, 3.09, 18.4, -0.03], ["Nb", -1.79, 1, 13, 2.48, 3.04, 17.4, -0.18], ["Nb", 1.93, 1, 14, 2.71, 3.07, 17.9, -0.03], ["Nb", 2.72, 1, 13, 2.64, 3.03, 17.8, -0.1], ["Nb", 2.1, 1, 14, 2.72, 3.11, 19.0, 0.04], ["Nb", "bulk", null, 14, 2.86, 3.05, 18.0, 0.0]]}, "r²SCAN_other_forms": [{"repeat_in_coincidence_cells": 2, "boundary_energy_J_m2": 1.211, "excess_volume_A3_per_A2": 0.18}, {"repeat_in_coincidence_cells": 2, "boundary_energy_J_m2": 1.226, "excess_volume_A3_per_A2": 0.18}], "r²SCAN_structure": {"about": "The relaxed bicrystal, in Cartesian Å. One boundary lies at z = 12.43, and the other at about 0.", "cell": [[4.046, -6.18, 0.0], [4.046, 6.18, 0.0], [0.0, 0.0, 24.857]], "atoms": ["Nb 2.46 2.13 0.48", "Nb 5.29 3.10 0.54", "Nb 3.93 -2.26 0.56", "Nb 6.58 -1.33 0.74", "Nb 1.03 -0.44 1.75", "Nb 3.84 0.31 1.93", "Nb 6.50 1.23 2.10", "Nb 5.11 -3.98 2.72", "Nb 3.83 3.02 2.99", "Nb 2.48 -2.32 3.33", "Nb 5.15 -1.38 3.62", "Nb 3.76 5.66 4.03", "Nb 2.47 0.35 4.43", "Nb 5.17 1.24 4.75", "Nb 3.80 -4.03 5.12", "Nb 2.48 3.01 5.49", "Nb 5.17 3.90 5.87", "Nb 3.79 -1.39 6.20", "Nb 6.49 -0.51 6.51", "Nb 1.13 0.38 6.96", "Nb 3.84 1.24 7.29", "Nb 6.52 2.15 7.65", "Nb 5.16 -3.15 8.02", "Nb 3.85 3.91 8.35", "Nb 2.47 -1.35 8.76", "Nb 5.13 -0.44 9.03", "Nb 3.82 -5.79 9.40", "Nb 2.47 1.22 9.88", "Nb 5.16 2.21 10.19", "Nb 3.86 -3.15 10.52", "Nb 2.56 3.86 10.63", "Nb 1.00 -1.29 11.47", "Nb 3.63 -0.42 11.62", "Nb 6.46 0.44 11.74", "Nb 5.63 -2.13 12.90", "Nb 2.80 -3.10 12.97", "Nb 4.17 2.26 12.99", "Nb 1.51 1.33 13.17", "Nb 7.06 0.44 14.18", "Nb 4.25 -0.31 14.36", "Nb 1.60 -1.23 14.53", "Nb 2.99 3.98 15.15", "Nb 4.26 -3.02 15.42", "Nb 5.61 2.32 15.76", "Nb 2.94 1.38 16.05", "Nb 4.33 -5.66 16.45", "Nb 5.62 -0.35 16.86", "Nb 2.92 -1.24 17.17", "Nb 4.29 4.03 17.54", "Nb 5.61 -3.01 17.91", "Nb 2.92 -3.90 18.30", "Nb 4.30 1.39 18.63", "Nb 1.60 0.51 18.94", "Nb 6.96 -0.38 19.39", "Nb 4.25 -1.24 19.72", "Nb 1.57 -2.15 20.07", "Nb 2.93 3.15 20.45", "Nb 4.24 -3.91 20.77", "Nb 5.62 1.35 21.19", "Nb 2.96 0.44 21.46", "Nb 4.27 5.79 21.82", "Nb 5.63 -1.22 22.30", "Nb 2.93 -2.21 22.62", "Nb 4.23 3.15 22.95", "Nb 5.53 -3.86 23.06", "Nb 7.09 1.29 23.90", "Nb 4.46 0.42 24.05", "Nb 1.64 -0.44 24.17"]}, "run_times": ["search for the boundary's low forms, on the learned potential NEP89 (in LAMMPS) and the learned potential PET-MAD, 2 runs: 279 to 310 s each on 16 vCPUs (Intel Xeon).", "r²SCAN relaxation of the bulk, in our DFT code (1 atoms): 16 s on 16 vCPUs (AMD EPYC).", "r²SCAN relaxation of one form of the boundary, with single points of it and of the perfect crystal, in our DFT code, 3 runs (68 to 70 atoms): 445 to 647 s each on 16 vCPUs (Intel Xeon 6975P-C).", "r²SCAN relaxation of one form of the boundary, with single points of it and of the perfect crystal, in our DFT code, 4 runs (136 to 144 atoms): 375 to 889 s each on 32 vCPUs (AMD EPYC, AMD EPYC 9755).", "r²SCAN single points of the bicrystal and the perfect crystal, in our DFT code, 3 runs (68 to 138 atoms): 49 to 85 s each on one H100.", "search for the weakest cut, on the learned potential PET-MAD (68 atoms): 80 s on 16 vCPUs (AMD EPYC).", "r²SCAN relaxation and single point of the cleaved cell, in our DFT code, 2 runs (68 atoms): 886 to 1,374 s each on 16 vCPUs (AMD EPYC, Intel Xeon).", "PBEsol relaxation of the bulk, in our DFT code (1 atoms): 12 s on 16 vCPUs (AMD EPYC).", "PBEsol single points of the bicrystal and the perfect crystal, in our DFT code (68 atoms): 28 s on one H100.", "PBEsol single point of the cleaved cell, in our DFT code (68 atoms): 22 s on one H100.", "RPBE relaxation of the bulk, in our DFT code (1 atoms): 12 s on 16 vCPUs (AMD EPYC).", "RPBE single points of the bicrystal and the perfect crystal, in our DFT code (68 atoms): 29 s on one H100.", "RPBE single point of the cleaved cell, in our DFT code (68 atoms): 29 s on one H100.", "search for the perfect crystal's weakest flat cut, on the learned potential PET-MAD (39 atoms): 35 s on 8 vCPUs (Intel Xeon).", "r²SCAN relaxation and single point of the cleaved cell, in our DFT code (39 atoms): 20 s on one H100."]}